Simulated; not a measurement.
{"formula": "Ti5Pt4Au", "space_group": "P4/mmm", "property": "magnetic ground state among collinear orders", "method": {"name": "r²SCAN", "program": "dft", "known_error": "On metals with no moment on V to Ni or in an f shell in our tests, it told rightly whether a magnet has a net moment or is an antiferromagnet in 4 of 7, gave moments to 7 of 18 that have no magnetic order, and made weak magnets' moments several times too large. Its competing phases and elements may have used any of our builds. Put on one zero, their energies agreed within 0.13 meV per atom in nine of ten, but about one magnetic run in fifty ended in another state."}, "notes": ["The moments are spins alone, and a site's is that within a sphere whose radius is about 0.4 of its atom's shortest bond.", "A label such as Ti1 counts that element's sites, in the structure's order.", "The values with spin–orbit coupling rest on a further run, with no atom moved and the spins started along c. All the others leave it out.", "r²SCAN can give a metal moments that are too large, or that the real one lacks, and can choose the wrong order."], "caution": "Some of these results are doubtful; see the notes after them.", "structure": {"cell": {"a": 2.829, "c": 19.555}, "sites": [["Ti", "1a", 0, 0, 0], ["Ti", "2g", 0, 0, 0.1975], ["Ti", "2g", 0, 0, 0.3941], ["Pt", "2h", 0.5, 0.5, 0.0985], ["Pt", "2h", 0.5, 0.5, 0.2964], ["Au", "1d", 0.5, 0.5, 0.5]], "relaxed_in": "r²SCAN", "starting_structure": "a calculated one from the Alexandria database"}, "values": {"magnetic_order": "antiferromagnetic", "kind_of_order_is_decided_in_this_method": false, "net_moment_μB_per_formula_unit": 0.0, "site_moments_μB": {"Ti1": [0.61, -0.61], "Ti2": [0.63, -0.63], "Ti3": [0.7, -0.7]}, "with_spin_orbit": {"sizes_of_spin_moments_μB": {"Ti": 0.66}}, "without_it_on_the_same_k_points": {"sizes_of_spin_moments_μB": {"Ti": 0.67}}, "list_of_orders": [{"order": "the ground state's order (spins opposed in all of the Ti2–Ti3 pairs at 3.85 Å, all of the Ti1–Ti2 pairs at 3.87 Å and all of the Ti3–Ti3 pairs at 4.14 Å)", "energy_meV_per_magnetic_atom": -10.6}, {"order": "spins opposed in all of the Ti2–Ti3 pairs at 3.85 Å, all of the Ti1–Ti2 pairs at 3.87 Å and none of the Ti3–Ti3 pairs at 4.14 Å", "energy_meV_per_magnetic_atom": -9.1}, {"order": "spins opposed in all of the Ti2–Ti3 pairs at 3.85 Å, half of the Ti1–Ti2 pairs at 3.87 Å and all of the Ti3–Ti3 pairs at 4.14 Å", "energy_meV_per_magnetic_atom": -8.1}, {"order": "parallel spins", "energy_meV_per_magnetic_atom": 0}]}, "ground_state": {"method": "r²SCAN", "program": "dft", "energy_above_hull_meV_per_atom": 27}, "notes_on_the_results": {"notes": ["By their coarse meshes of k-points, the list's energies can be several meV off.", "The magnetic order is undecided, since the lowest states are too close to rank with confidence. One of them has a net moment of 1.0 μB per formula unit, and the values are for another. Spins are parallel out to 2.83 Å, and opposed in all of the Ti2–Ti3 pairs at 3.84 Å and in all of the Ti1–Ti2 pairs at 3.86 Å. The spins form alternating (001) layers, 3.8 to 4.1 Å apart.", "This is the lowest state found from 30 collinear starts. The list's distances and energies, per Ti, are from rougher runs with fewer k-points, on the structure relaxed from parallel spins. With the two compared states relaxed and with the full k-points, this state lies 10.3 meV per Ti below parallel spins. The list leaves out further states, from −7.3 up."]}}